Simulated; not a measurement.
{"molecule": "LaH(NEtMe)2", "what": "The cross section and rate for the ionisation of bis(ethylmethylamido)hydridolanthanum by electrons, with its polarisability, in the gas", "formula": "C6H17LaN2", "ligands": {"NEtMe": "ethylmethylamido"}, "about": "Each species is calculated as one molecule in vacuum, in its lowest form found. Molecules are chosen to fill series, and some have never been made.", "note": "LaH(NEtMe)2 has 1 further La–H contact at a bonding distance (2.72 Å).", "series": ["The ions of MH(NEtMe)2, in the gas", "The ions of La(NEtMe)2X, in the gas", "The ions of LaHX2, in the gas"], "method": {"structure": "The lowest form found of the neutral, a singlet, from starts that the learned potential OrbMol-v2 proposed. It was relaxed in ωB97X-D3(BJ), in PySCF.", "cross_section": "The binary-encounter-Bethe (BEB) model of Kim and Rudd (Phys. Rev. A 50, 3954), a formula with no fitted constant, on the binding and kinetic energies of Hartree–Fock orbitals from PySCF 2.15.1. Those are in def2-TZVP. The level with the largest share (72%) of the orbital that ωB97X-D3(BJ)'s ion lacks is moved to ωB97M-V's vertical ionisation energy, as is any that lies above that, and the others keep Hartree–Fock's energies, which are often too deep. The rates depend strongly on those levels, so they're rougher than the peak. It's the total over all the ions that a collision gives, but leaves out excitation followed by autoionisation. Orbitals of like energies are listed together. Atoms beyond Ne have that basis uncontracted, and SBKJC core potentials, after Huo and Kim (Chem. Phys. Lett. 319, 576). Ionisation from those cores is left out.", "on_G₀W₀'s_levels": "The same sum, on ωB97X-D3(BJ)'s orbitals in that basis, with their binding energies from PySCF's G₀W₀ (density-fitted, by analytic continuation), and with no level moved. Each estimates a band of the photoelectron spectrum, without spin–orbit coupling, though beyond about 20 eV a real band often breaks up into satellites. Levels that DFT puts deeper than 40 eV only keep DFT's energies, and are marked so. A level's make-up is Löwdin's, in the free atoms' orbitals.", "dipole_and_polarisability": "ωB97M-V without its VV10 term, in PySCF, with all electrons in x2c-TZVPPall and diffuse functions. The polarisability is the electronic part alone, from the dipole in small static fields."}, "checks_against_measurements": ["On 1 measured peak cross section of a transition metal's compound, BEB on Hartree–Fock's levels is off by 0.30 Å² (2.0%), but that is too few to judge. BEB on G₀W₀'s levels is off by 9.7%.", "The rates, and the cross sections away from the peak, aren't checked.", "On 23 measured first photoelectron bands of transition metals' compounds (mostly closed shells), G₀W₀ is off by a mean of 0.25 eV (2.6%) and at most 0.7 eV, which passes the limit of 5% that was set beforehand. Their deeper levels aren't checked.", "On 16 measured polarisabilities (of hydrides, halides, three metallocenes and OsO4), ωB97M-V is off by a mean of 0.31 Å³ (3.6%), which passes the limit of 6% that was set beforehand, as do its trends. It had no case like this one, so this counts as unchecked."], "vertical_ionisation_energy_eV": {"ωB97M-V": 7.48, "PBE0-D3(BJ)": 7.05, "r²SCAN-D4": 6.81, "B2GP-PLYP-D3(BJ)": 7.45}, "Hartree–Fock_orbitals_[binding_eV,kinetic_eV,electrons]": [[8.5, 39.3, 2, "moved to the ionisation energy"], [8.9, 20.7, 2], [8.9, 30.9, 2], [11.1, 42.1, 4], [13.0, 32.2, 2], [13.2, 37.7, 2], [13.4, 28.5, 2], [13.7, 31.0, 2], [14.2, 30.5, 2], [14.6, 30.0, 4], [15.3, 26.3, 2], [15.6, 29.5, 2], [16.0, 28.9, 2], [16.6, 29.7, 4], [17.0, 24.8, 4], [21.1, 37.2, 4], [23.9, 37.1, 4], [26.8, 32.9, 4], [27.3, 24.3, 2], [27.4, 28.1, 2], [27.7, 31.2, 2], [31.9, 43.4, 4], [48.0, 17.0, 2], [305.7, 436.0, 12], [421.7, 601.9, 4]], "BEB_cross_section_Å²": {"8 eV": 0.116, "10 eV": 1.04, "12 eV": 2.43, "15 eV": 5.01, "20 eV": 10.6, "30 eV": 18.7, "50 eV": 25.6, "70 eV": 27.0, "100 eV": 26.1, "200 eV": 20.6, "500 eV": 12.0, "1000 eV": 7.25}, "its_peak": {"eV": 72, "Å²": 27.0}, "BEB_rate_coefficient_for_Maxwellian_electrons_m³_per_s": {"kT = 2 eV": {"value": 1.3e-15, "with_the_methods'_highest_and_lowest_ionisation_energies": [1.3e-15, 1.6e-15]}, "kT = 3 eV": {"value": 7.9e-15, "with_the_methods'_highest_and_lowest_ionisation_energies": [7.9e-15, 9e-15]}, "kT = 5 eV": {"value": 4.2e-14, "with_the_methods'_highest_and_lowest_ionisation_energies": [4.2e-14, 4.5e-14]}, "kT = 10 eV": {"value": 2e-13, "with_the_methods'_highest_and_lowest_ionisation_energies": [2e-13, 2e-13]}}, "on_G₀W₀'s_levels": {"G₀W₀_levels_[binding_eV,kinetic_eV,electrons,make-up]": [[7.6, 40.2, 2, "72% N 2p"], [8.0, 38.1, 2, "63% N 2p"], [8.2, 14.5, 2, "65% H 1s, 21% La 5d"], [10.0, 43.3, 4, "48% N 2p"], [12.2, 32.4, 2, "50% C 2p, 40% H 1s"], [12.3, 38.5, 2, "63% C 2p, 20% H 1s"], [12.7, 30.5, 4, "55% C 2p, 39% H 1s"], [13.3, 31.2, 2, "55% C 2p, 36% H 1s"], [13.7, 30.5, 4, "58% C 2p, 31% H 1s"], [14.3, 26.8, 2, "58% C 2p, 33% H 1s"], [14.4, 30.3, 2, "57% C 2p, 23% H 1s"], [14.8, 29.2, 2, "58% C 2p, 23% H 1s"], [15.3, 30.6, 4, "54% C 2p, 20% H 1s"], [15.7, 25.2, 4, "59% C 2p, 26% H 1s"], [18.8, 38.1, 2, "32% H 1s, 30% C 2p"], [18.9, 38.1, 2, "31% C 2p, 30% H 1s"], [21.2, 38.3, 4, "38% C 2s, 32% H 1s"], [23.6, 37.8, 4, "50% C 2s, 26% H 1s"], [24.6, 30.0, 2, "61% La 5p"], [24.8, 24.9, 4, "92% La 5p"], [26.9, 44.2, 2, "37% N 2s, 28% C 2s"], [27.2, 39.6, 2, "35% N 2s, 22% C 2s"], [43.2, 17.2, 2, "96% La 5s", "DFT's"], [279.7, 435.5, 12, "99% C 1s", "DFT's"], [390.8, 601.4, 4, "100% N 1s", "DFT's"]], "BEB_cross_section_Å²": {"8 eV": 0.0864, "10 eV": 1.56, "12 eV": 3.41, "15 eV": 6.83, "20 eV": 13.5, "30 eV": 22.6, "50 eV": 29.7, "70 eV": 30.8, "100 eV": 29.6, "200 eV": 23.0, "500 eV": 13.3, "1000 eV": 7.99}, "its_peak": {"eV": 69, "Å²": 30.8}, "BEB_rate_coefficient_for_Maxwellian_electrons_m³_per_s": {"kT = 2 eV": 1.9e-15, "kT = 3 eV": 1.1e-14, "kT = 5 eV": 5.5e-14, "kT = 10 eV": 2.4e-13}, "agreement": "Its first level, at 7.61 eV, is 2% above ωB97M-V's vertical ionisation energy. Its peak is 14% above that on Hartree–Fock's levels, and its rate at kT = 3 eV is 36% above theirs."}, "in_ωB97M-V": {"dipole_moment_D": 2.64, "mean_polarisability_Å³": 22.7}, "atoms_in_ωB97X-D3(BJ)_Å": "La 0.000 0.000 0.000; H 1.434 -1.196 1.146; C 3.143 2.374 -1.110; C 2.296 1.191 -1.588; N 0.859 1.410 -1.575; C 0.411 2.367 -2.561; H 3.018 3.249 -1.766; H 4.215 2.115 -1.098; H 2.850 2.673 -0.089; H 2.642 0.884 -2.599; H 2.535 0.323 -0.928; H 0.735 2.091 -3.587; H -0.690 2.419 -2.569; H 0.779 3.395 -2.375; C -3.056 1.443 -1.028; C -3.398 0.484 0.108; N -2.203 -0.162 0.594; C -2.445 -1.093 1.674; H -3.949 1.952 -1.421; H -2.353 2.223 -0.686; H -2.585 0.904 -1.870; H -3.910 1.045 0.919; H -4.140 -0.261 -0.253; H -2.890 -0.612 2.569; H -3.120 -1.926 1.385; H -1.493 -1.558 2.006", "run_times": ["ωB97X-D3(BJ) relaxations of a neutral species, with its vibrations, and its single points in four functionals and with spin–orbit coupling, and its ions at that structure, its Hartree–Fock orbitals and its dipole in small fields, in PySCF (26 atoms): 1,005 s on 16 vCPUs (AMD EPYC).", "ωB97X-D3(BJ) single points of a neutral and its cation, with the neutral's Hartree–Fock orbitals and G0W0 levels, in PySCF (26 atoms): 279 s on 16 vCPUs (AMD EPYC)."]}